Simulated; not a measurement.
{"film": "Mo3Si", "face": "Mo₃Si(110)", "precursor": "MoH2Cp2", "co_reactants": ["SiH4", "H2"], "abbreviations": {"CpH": "cyclopentadiene, C5H6", "Cp": "cyclopentadienyl, C5H5"}, "about": "A calculated cycle of thermal atomic layer deposition (ALD), in growth on one face of the film itself, so it says nothing of nucleation on another material. Its values are calculated, and use a measurement only where they say so. The precursor and the process may never have been tried, and volatility wasn't calculated. * marks an adsorbed species, (g) a gas and (s) a solid. Formulas show which atoms are joined, and no multiple bonds.", "caveat": "In rev-vdW-DF2's tests of this slab with Cl, CO and an adatom, a finer k-mesh than the energies' moved an energy of adsorption by up to 0.008 eV (0.5%), a wider cell (where the site was the same) by 0.005 eV (0.3%), and more held layers by 0.05 eV (3.1%), where the percentages are of those energies' mean size.", "series": ["Thermal ALD on Mo₃Si(110) with SiH4 and then H2, in which the metal's precursor changes", "Thermal ALD on Mo₃Si(110) from MoH2Cp2, in which the co-reactant changes", "Thermal ALD from MoH2Cp2 and SiH4 and then H2, in which the film or its face changes"], "conditions": "MoH2Cp2 at 10 Pa for 2 s, then SiH4 at 100 Pa for 10 s, then H2 at 100 Pa for 10 s, each followed by 5 s in vacuum.", "method": {"slab": "The slab was cut from the crystal at rev-vdW-DF2's lattice (a = 4.891 Å), and is 6.7 Å thick, with its lowest 44% of atoms held and Si outermost. In rev-vdW-DF2 it had the lowest surface energy of 15 endings of 5 low-index faces that aren't polar, each in its smallest cell, at chemical potentials midway between those of the film's equilibria with its two neighbouring solids.", "dft": "Plane-wave PAW DFT in our DFT code. Each adsorbed fragment and each step was calculated alone on a slab about 11 to 14 Å wide. Learned potentials proposed poses and paths, and rev-vdW-DF2 gave the structures and the adsorbates' harmonic vibrations. r²SCAN+rVV10, optB88-vdW and RPBE are single points on those. optB88-vdW is close kin to rev-vdW-DF2, so their agreement shows little. RPBE has no dispersion, and can leave a molecule unbound on those structures, which acts as a false barrier to its landing, so its kinetics means little for bulky precursors.", "network": "The steps were listed by rule: the loss of each ligand, the scissions of small fragments, chosen transfers of H and of ligands, and the ways to volatile products. A step outside that list may be faster. A metal complex or silane that any of our cycles doses is taken only in the pose in which it lands, even where a step makes it on the face. Some have a form that is lower by 0.2 to about 2 eV, so such a step can be far too slow. A larger ligand breaks down only by the one or two routes that a rough search with the learned potential PET-MAD found easiest, and takes H in one order. That choice matters: for one Ru precursor, adding other cycles' carbon fragments cut the growth 7 to 600 times, and the precursor's own deposition thousands of times.", "rates": "Harmonic transition-state theory, on the adsorbates' own modes less a saddle's lowest, with those under 50 cm⁻¹ raised to that, and ideal gases with their full entropy. There's no tunnelling, and equivalent paths count once. Diffusion and a molecule's landing in its adsorbed state are assumed to have no barrier. An atom joins or leaves a solid, with no barrier, as a bare adatom. On a flat face a lone one usually lies well above the solid, so the last ligand may leave more easily at a real step or island. A metal atom can also do so with one of the face's O, as at a kink, and in a further run with one halogen. Either can give etching, which may or may not be real. Where DFT's layers of a compound film's own elements, or of Al or Zn, gather into islands, atoms also pass straight between those and the solids, which can speed etching as well as growth, though a step's values are a lone adatom's. Other atoms first have to leave theirs.", "simulation": "Our own mean-field rate equations, with 15 sites a nm² and nothing fitted to measurements, ran from the clean face for up to 100 cycles. Residues can go on building up for thousands, so even a growth that isn't marked as still changing may later fall, or stop. By-products never return, one with a metal, Si or B but no C or H leaves no faster than its vapour pressure in that functional allows (where it isn't also a reactant, and the calculated solids and 100 Pa of O2 can make it up; RPBE's is often many powers of ten above the others', and can give false etching), and the face keeps its structure. In a cycle, residues stay on top and block the face, and a solid that their chemical potentials favour is only noted. The precursor was also run by itself, on the steps that all its cycles on this face share, and once more with its metal's carbides, nitrides, oxides and phosphides free to grow and one atomic layer of the film within reach. Any carbon of its own can also become graphite, with no barrier, in a third such run, and in no other. In those three its own O, and its N except on a nitride, are crowded as its other fragments are. No other solid has a surface of its own, so the model can miss the growth of an oxide that ends a real window. The cycles ended sooner only where they repeated exactly, or were very slow to integrate. Any others are marked as still changing if their deposit varied by over 5% plus 0.005 atoms a nm² in the last 30, unless they swing. A swing's mean can depend on the time steps. The metal and each calculated compound of the film's two elements can grow, with no barrier to nucleation or to mixing, though a bare metal atom reaches a compound only through its pure solid, and one atomic layer of the earlier film can react in each cycle, or in the whole of a reactant's run by itself. Many windows rest on that depth. Si or B that nothing takes up stays adsorbed, so its dose limits itself by assumption. Bare foreign adatoms that are under 1e-20 a site name no solid, unless the face also holds islands of them, or bare carbon chains.", "crowding": "A fragment's binding weakens as in DFT's layers of it, or of one with the same two or more atoms other than H, and steeply beyond the densest, which a small cell can make too sharp for a large ligand. Any other, and NH3, is raised by the layer's spreading pressure times its van der Waals footprint, and if it's volatile by at most its binding. Any attraction in DFT's layers is left out, unless single atoms gather into islands. A gas with a calculated vapour pressure counts as volatile above 1e-4 Pa, a sharp switch that can itself start or stop the growth. Only this cycle's own layers lend their curves, so another cycle on this face may crowd the same fragment differently. A molecule that may lie on top of the layer takes almost no room, so one that evaporates slowly can pile up past a layer. A metal complex's saddle is raised as its reactants are, and any other by the mean of its two sides. There are no hydrogen bonds between unlike species, so NH3 and H2O are hindered too much. In 5678 of our rev-vdW-DF2 calculations of a fragment or a saddle in a layer of another, made after this rule was chosen, the mean rise was 0.52 eV, and 0.80 eV by this rule, whose mean error was 0.50 eV (77% of the rises' mean size). 40% of those layers were of O, CO, Cl or F, and 75% on pure metals. A full layer can jam, since a step's products need their whole size in it, which can give a false lack of growth. Growth can be very sensitive to those sizes: making one residue 7% smaller cut one cycle's a hundredfold, and giving fragments that differ only in H their own sizes, in place of one, moved some onsets by over 200 K, in several functionals alike. The model also assumes that H crowds only H, that bare metal atoms crowd only each other, that a co-reactant's own O, N, halogen, Si, B, Al or Zn species crowd only each other (but for O beside a halide or oxide precursor), and that all the rest crowd each other. In DFT's layers those groups do crowd each other. The assumption stands in for a real layer's defects and for reactions on top of it, so the groups' amounts can add up to more than a real face holds. One further run has a single group. Where a layer was calculated in two cells, and its lone fragment binds more strongly in the wider one than in the narrower, that gain is left out, as is any smaller repulsion."}, "checks_against_measurements": ["This model missed our pass mark against published processes (70% of each outcome right, and temperatures within 50 K, better than guessing their median and 75% in order). So did an earlier version, whose cases guided its changes. It ran at its own doses, on flat faces, and is fitted to no case, but wasn't built blind to any. Growth counted, self-limited or not, at any temperature that the paper tried, unless one foreign solid stayed favoured. The figures are rev-vdW-DF2's. Its new cases are too few for a pass. Of 6 processes that grew the metal, it grew it in 3, but all of those are just old cases with one more dose. In 6 that grew an oxide or a nitride, it grew no metal, but nothing else either. For 7 precursors, its temperatures of decomposition were a mean 219 K from the published ones (42% of the absolute temperature; +162 K with its sign), or 120 K (23%; +40 K) if their carbon can become graphite, against 85 K for guessing their median. Many of the published ones are only upper bounds, and one is disputed. On the old cases, which are no test of the changes, it grew the metal in 19 of the 24 that did (RPBE in 4, and rev-vdW-DF2 in 2 if every adsorbate crowds every other), and wrongly in 3 of the 11 that didn't. It was off by 78 K (16%; +58 K) in 18 lowest reported temperatures of growth, against 47 K for guessing, and by 267 K (50%; +255 K) in 8 of decomposition, or 126 K (24%; +37 K) with graphite, against 86 K. Temperatures outside 50 to 650 °C count as those ends, and without graphite 9 of the 15 precursors didn't decompose below 650 °C. Most of the processes that grew the metal burn the ligands of Ru, Rh or Ir, and none confirms the model's growth from a chloride, or of a silicide or an aluminide.", "Against the tabulated enthalpies of 26 whole reactions of 12 precursors (halides, carbonyls and RuO₄), for each molecule of precursor, the mean absolute error was 1.57 eV (47% of the mean size) in rev-vdW-DF2, 1.59 (47%) in r²SCAN+rVV10, 1.94 (57%) in optB88-vdW and 1.76 (52%) in RPBE. Every one was too far uphill in every method, so the methods' spread doesn't show this error. VASP repeated three of them in all but RPBE, and was a further 0.05 to 0.36 eV uphill (2% to 13% of the error). In rev-vdW-DF2, 93 differences between them of over 0.3 eV (5.1 on average) were 15% off, and 95% had the right sign. So rev-vdW-DF2 missed our pass mark (0.5 eV and 15%). For 3 that burn two precursors' ligands, the mean absolute error was 5.53 eV (8.9% of the mean size) in rev-vdW-DF2, 4.46 (7.1%) in r²SCAN+rVV10, 5.67 (9.1%) in optB88-vdW and 4.88 (7.8%) in RPBE. So rev-vdW-DF2 missed our pass mark (the same).", "Against 15 barriers of small molecules on Ru, Rh, Ir and NiAl, derived from measurements (three are those of functionals that match molecular beams, one of them RPBE), the mean absolute error was 0.41 eV (46% of the mean size) in rev-vdW-DF2, 0.50 (55%) in r²SCAN+rVV10, 0.35 (39%) in optB88-vdW and 0.16 (18%) in RPBE. On average rev-vdW-DF2 put the 7 from the gas 0.56 eV (77%) too low, the 5 splittings on the surface 0.29 eV (31%) too low and the 3 recombinations 0.28 eV (22%) too high. In rev-vdW-DF2, 29 differences between them of over 0.2 eV (0.87 on average) were 58% off, and 86% had the right sign. So rev-vdW-DF2 missed our pass mark (0.2 eV and 25%, with differences under 50% off and 85% right in sign). RPBE met it. Trends between faces are barely tested. No measured case had a halogen, a precursor or a large ligand, or was on Mo or a silicide.", "Against 9 binding energies of H, O and small molecules on Ru, Rh and Ir, derived from measurements, the mean absolute error was 0.33 eV (29% of the mean size) in rev-vdW-DF2, 0.49 (43%) in r²SCAN+rVV10, 0.33 (29%) in optB88-vdW and 0.29 (25%) in RPBE. In rev-vdW-DF2, all of them were too strong. RPBE's error is mostly that of NH₃ and two alkanes, which it binds too weakly or not at all. In rev-vdW-DF2, 7 differences between them of over 0.2 eV (0.61 on average) were 25% off, and 100% had the right sign. So rev-vdW-DF2 missed our pass mark (0.2 eV and 25%, with differences under 50% off and 85% right in sign). Trends between faces are barely tested. No measured case had a halogen, a precursor or a large ligand, or was on Mo or a compound."], "this_network": {"fragments": 62, "steps": {"with a saddle": 85, "with an estimated top": 2}, "layers": 12}, "how_steps_are_given": "Each functional's list is the reaction energy and the barrier (electronic, in eV), and log10 of the rate constant per second at 200, 300 and 400 °C. All are for the bare face, and count from reactants that lie apart, so crowding changes them. A rate is the constant times each reactant's coverage, and a landing's is for one site at its dose's pressure. The bonds and the prefactor are rev-vdW-DF2's, and the prefactor goes with the electronic barrier at 300 °C. The lists of fastest steps rank only scissions, chosen transfers and desorption, and not additions or most other reverse steps, which may be faster.", "cycle": {"simulation": "rev-vdW-DF2's at 475 °C", "outcome": "self-limited growth, off the film's composition, with solid SiC favoured", "its last cycle's balance for each Mo atom, to two figures, without traces but with side reactions, which an endless supply of gas can make huge": "MoH2Cp2(g) + 2 SiH4(g) → MoSi2(s) + 5 C2H2(g) + 5 H2(g)", "route": "One closed route along that cycle's net flows, for one unit of MoSi2. Others run beside it, so its net reaction needn't be the balance. On balance this route takes up no H2.", "net": {"reaction": "MoH2Cp2(g) + 2 SiH4(g) → MoSi2(s) + 5 C2H2(g) + 5 H2(g)", "electronic energy, and free energy at 200, 300 and 400 °C with each gas at 1 bar, in eV": {"rev-vdW-DF2": [8.92, 3.49, 2.48, 1.46], "r²SCAN+rVV10": [9.53, 4.1, 3.1, 2.07], "optB88-vdW": [8.99, 3.56, 2.56, 1.53], "RPBE": [8.16, 2.74, 1.73, 0.7]}, "agreement": "The functionals agree on the sign at 300 °C, where they differ by up to 1.37 eV, or 56% of its mean size.", "by_other_methods": {"about": "Enthalpy at 298 K, partly from measurement. The gases and the solid's free atoms are in each method, in Gaussians, with rev-vdW-DF2's vibrations. The atoms condense by their elements' measured enthalpies of sublimation (CRC Handbook, 2000), and a compound forms from its elements in rev-vdW-DF2. It has no spin–orbit coupling, whose lowering of a heavy atom would put deposition further downhill. No rate or simulation uses it. Against the tabulated enthalpies of 12 reductions of gaseous halides and oxides by H₂, the mean absolute error was 0.46 eV (20% of the mean size) in ωB97M-V, 0.55 (23%) in ωB97M(2) and 0.35 (15%) in CCSD(T). So ωB97M-V missed our pass mark (0.5 eV and 15%). On the 26 reactions by which the slabs' methods were checked, the mean absolute error was 0.72 eV (21% of the mean size) in ωB97M-V, 0.85 (25%) in ωB97M(2) and 0.32 (9.4%) in CCSD(T). On the 3 that burn ligands, the mean absolute error was 1.68 eV (2.7% of the mean size) in ωB97M-V, 1.68 (2.7%) in ωB97M(2) and 0.32 (2.1%) in CCSD(T) (on the 1 that gave a value). No scored case had Rh or Ir.", "enthalpy_at_25_°C_eV": {"CCSD(T)": 7.06, "ωB97M-V": 7.42, "ωB97M(2)": 7.83}}}, "doses": [{"dose": "MoH2Cp2", "sum": "MoH2Cp2(g) → Mo(cyclo[CCHCHCHCH])* + 4 H2(g) + 5/2 C2*", "steps": [{"step": "MoH2Cp2(g) → MoH2Cp2*", "rev-vdW-DF2": [-1.43, 0.0, 3.7, 3.7, 3.7], "r²SCAN+rVV10": [-1.45, 0.0, 3.7, 3.7, 3.7], "optB88-vdW": [-1.45, 0.0, 3.7, 3.7, 3.7], "RPBE": [0.24, 0.24, -3.6, -3.1, -2.7]}, {"step": "MoH2Cp2* → MoH2(cyclo[CCHCHCHCH])(Cp)* + H*", "rev-vdW-DF2": [-1.09, 0.2, 12.1, 12.3, 12.5], "r²SCAN+rVV10": [-1.18, 0.2, 12.1, 12.3, 12.5], "optB88-vdW": [-1.03, 0.3, 11.1, 11.5, 11.7], "RPBE": [-0.96, 0.29, 11.1, 11.5, 11.8], "bonds_at_the_saddle": "C–H 1.33 Å", "log10_prefactor": 14.1}, {"step": "MoH2(cyclo[CCHCHCHCH])(Cp)* → MoH2(Cp)* + cyclo[CCHCHCHCH]*", "rev-vdW-DF2": [-0.11, 0.8, 5.3, 6.7, 7.8], "r²SCAN+rVV10": [-0.05, 0.86, 4.6, 6.1, 7.3], "optB88-vdW": [-0.02, 0.76, 5.7, 7.1, 8.1], "RPBE": [-0.03, 0.67, 6.6, 7.8, 8.7], "bonds_at_the_saddle": "Mo–C 3.23 Å", "log10_prefactor": 13.8}, {"step": "MoH2(Cp)* → MoH(Cp)* + H*", "rev-vdW-DF2": [-0.06, 0.14, 11.7, 11.9, 12.1], "r²SCAN+rVV10": [-0.11, 0.16, 11.4, 11.7, 11.9], "optB88-vdW": [-0.02, 0.12, 11.9, 12.1, 12.2], "RPBE": [-0.04, 0.14, 11.7, 11.9, 12.1], "bonds_at_the_saddle": "Mo–H 2.50 Å", "log10_prefactor": 13.1}, {"step": "MoH(Cp)* → Mo(Cp)* + H*", "rev-vdW-DF2": [0.12, 0.38, 9.4, 10.1, 10.6], "r²SCAN+rVV10": [0.14, 0.43, 8.9, 9.7, 10.2], "optB88-vdW": [0.17, 0.36, 9.6, 10.3, 10.7], "RPBE": [0.15, 0.43, 8.9, 9.7, 10.2], "bonds_at_the_saddle": "Mo–H 2.57 Å", "log10_prefactor": 13.5}, {"step": "Mo(Cp)* → Mo(cyclo[CCHCHCHCH])* + H*", "rev-vdW-DF2": [0.55, 1.63, -3.8, -1.0, 0.9], "r²SCAN+rVV10": [0.53, 1.7, -4.6, -1.7, 0.4], "optB88-vdW": [0.63, 1.7, -4.5, -1.6, 0.4], "RPBE": [0.82, 1.82, -5.8, -2.7, -0.5], "bonds_at_the_saddle": "C–H 1.66 Å", "log10_prefactor": 13.3}, {"step": "cyclo[CCHCHCHCH]* → cyclo[CCCHCHCH]* + H*", "rev-vdW-DF2": [0.49, 1.02, 3.8, 5.5, 6.7], "r²SCAN+rVV10": [0.45, 1.04, 3.6, 5.3, 6.5], "optB88-vdW": [0.56, 1.08, 3.1, 4.9, 6.2], "RPBE": [0.44, 0.99, 4.1, 5.7, 6.9], "bonds_at_the_saddle": "C–H 1.60 Å", "log10_prefactor": 14.4}, {"step": "cyclo[CCCHCHCH]* → CCHCHCHC*", "rev-vdW-DF2": [0.19, 1.06, 2.3, 4.2, 5.6], "r²SCAN+rVV10": [0.29, 1.19, 1.0, 3.1, 4.6], "optB88-vdW": [0.17, 1.06, 2.4, 4.3, 5.6], "RPBE": [0.34, 1.11, 1.9, 3.8, 5.2], "bonds_at_the_saddle": "C–C 2.14 Å", "log10_prefactor": 13.6}, {"step": "CCHCHCHC* → CHCHC* + CHC*", "rev-vdW-DF2": [-0.06, 1.21, 0.4, 2.5, 4.0], "r²SCAN+rVV10": [-0.15, 1.17, 0.9, 2.9, 4.4], "optB88-vdW": [0.03, 1.3, -0.5, 1.8, 3.4], "RPBE": [0.22, 1.43, -1.9, 0.6, 2.4], "bonds_at_the_saddle": "C–C 2.14 Å", "log10_prefactor": 13.2}, {"step": "CHCHC* → CHC* + CH*", "rev-vdW-DF2": [0.94, 1.69, -3.6, -0.6, 1.5], "r²SCAN+rVV10": [1.03, 1.84, -5.2, -1.9, 0.4], "optB88-vdW": [0.99, 1.7, -3.8, -0.7, 1.4], "RPBE": [1.08, 1.73, -4.1, -1.0, 1.2], "bonds_at_the_saddle": "C–C 2.08 Å", "log10_prefactor": 14.2}, {"step": "CHC* → C2* + H*", "times": "2", "rev-vdW-DF2": [0.51, 0.95, 4.4, 6.0, 7.1], "r²SCAN+rVV10": [0.48, 0.99, 4.0, 5.6, 6.8], "optB88-vdW": [0.56, 0.98, 4.1, 5.7, 6.9], "RPBE": [0.61, 1.02, 3.7, 5.4, 6.6], "bonds_at_the_saddle": "C–H 1.53 Å", "log10_prefactor": 14.3}, {"step": "CH* → C* + H*", "rev-vdW-DF2": [1.02, 1.3, 0.4, 2.7, 4.3], "r²SCAN+rVV10": [1.06, 1.41, -0.7, 1.7, 3.4], "optB88-vdW": [1.1, 1.34, 0.0, 2.3, 3.9], "RPBE": [1.14, 1.41, -0.7, 1.8, 3.5], "bonds_at_the_saddle": "C–H 1.61 Å", "log10_prefactor": 14.1}, {"step": "2 C* → C2*", "times": "1/2", "rev-vdW-DF2": [-1.4, 0.31, 9.8, 10.4, 10.8], "r²SCAN+rVV10": [-1.55, 0.33, 9.6, 10.2, 10.6], "optB88-vdW": [-1.43, 0.35, 9.4, 10.0, 10.5], "RPBE": [-1.37, 0.29, 10.0, 10.5, 10.9], "bonds_at_the_saddle": "C–C 2.10 Å", "log10_prefactor": 13.1}, {"step": "2 H* → H2*", "times": "4", "rev-vdW-DF2": [-0.2, 0.04, 13.0, 13.1, 13.1], "r²SCAN+rVV10": [-0.16, 0.1, 13.0, 13.1, 13.1], "optB88-vdW": [-0.27, 0.0, 13.0, 13.1, 13.1], "RPBE": [-0.3, 0.0, 13.0, 13.1, 13.1], "bonds_at_the_saddle": "H–H 1.39 Å", "log10_prefactor": 13.4}, {"step": "H2* → H2(g)", "times": "4", "rev-vdW-DF2": [0.38, 0.38, 11.6, 12.2, 12.5], "r²SCAN+rVV10": [0.45, 0.45, 10.9, 11.5, 12.0], "optB88-vdW": [0.32, 0.32, 12.2, 12.6, 12.9], "RPBE": [0.16, 0.16, 13.0, 13.1, 13.1], "log10_prefactor": 15.5}]}, {"dose": "SiH4", "sum": "Mo(cyclo[CCHCHCHCH])* + 2 SiH4(g) → MoSi2(s) + 2 C2H2(g) + 4 H2(g) + 1/2 C2*", "steps": [{"step": "Mo(cyclo[CCHCHCHCH])* → Mo* + cyclo[CCHCHCHCH]*", "rev-vdW-DF2": [1.59, 2.49, -12.3, -7.7, -4.5], "r²SCAN+rVV10": [1.78, 2.69, -14.4, -9.4, -6.0], "optB88-vdW": [1.55, 2.39, -11.2, -6.8, -3.7], "RPBE": [1.67, 2.42, -11.5, -7.1, -3.9], "bonds_at_the_saddle": "Mo–C 2.82 Å", "log10_prefactor": 14.2}, {"step": "cyclo[CCHCHCHCH]* → cyclo[CCCHCHCH]* + H*", "values": "as above"}, {"step": "cyclo[CCCHCHCH]* → CCHCHCHC*", "values": "as above"}, {"step": "CCHCHCHC* → CHCHC* + CHC*", "values": "as above"}, {"step": "CHCHC* → CHC* + CH*", "values": "as above"}, {"step": "SiH4(g) → SiH4*", "times": "2", "rev-vdW-DF2": [-1.39, 0.0, 5.2, 5.1, 5.1], "r²SCAN+rVV10": [-1.52, 0.0, 5.2, 5.1, 5.1], "optB88-vdW": [-1.25, 0.0, 5.2, 5.1, 5.1], "RPBE": [-0.84, 0.0, 5.2, 5.1, 5.1]}, {"step": "SiH4* → SiH3* + H*", "times": "2", "rev-vdW-DF2": [0.13, 0.2, 11.7, 12.0, 12.2], "r²SCAN+rVV10": [0.06, 0.23, 11.3, 11.7, 12.0], "optB88-vdW": [0.25, 0.25, 10.9, 11.4, 11.7], "RPBE": [0.23, 0.23, 11.1, 11.5, 11.9], "bonds_at_the_saddle": "Si–H 2.41 Å", "log10_prefactor": 13.8}, {"step": "SiH3* → SiH2* + H*", "times": "2", "rev-vdW-DF2": [0.09, 0.1, 11.9, 12.1, 12.3], "r²SCAN+rVV10": [0.13, 0.13, 11.4, 11.7, 12.0], "optB88-vdW": [0.1, 0.1, 11.8, 12.0, 12.2], "RPBE": [0.14, 0.14, 11.3, 11.6, 11.9], "bonds_at_the_saddle": "Si–H 2.32 Å", "log10_prefactor": 13.0}, {"step": "SiH2* → SiH* + H*", "times": "2", "rev-vdW-DF2": [0.23, 0.23, 10.7, 11.2, 11.5], "r²SCAN+rVV10": [0.19, 0.19, 11.1, 11.5, 11.8], "optB88-vdW": [0.29, 0.29, 10.1, 10.6, 11.1], "RPBE": [0.28, 0.28, 10.1, 10.7, 11.1], "bonds_at_the_saddle": "Si–H 2.43 Å", "log10_prefactor": 13.2}, {"step": "SiH* → Si* + H*", "times": "2", "rev-vdW-DF2": [0.02, 0.29, 10.3, 10.8, 11.1], "r²SCAN+rVV10": [0.04, 0.39, 9.2, 9.9, 10.3], "optB88-vdW": [0.14, 0.35, 9.6, 10.2, 10.6], "RPBE": [0.16, 0.37, 9.5, 10.1, 10.5], "bonds_at_the_saddle": "Si–H 1.86 Å", "log10_prefactor": 13.3}, {"step": "CH* → C* + H*", "values": "as above"}, {"step": "CHC* + H* → C2H2*", "times": "2", "rev-vdW-DF2": [-0.52, 0.27, 10.6, 11.1, 11.4], "r²SCAN+rVV10": [-0.54, 0.34, 9.9, 10.5, 10.9], "optB88-vdW": [-0.61, 0.26, 10.8, 11.2, 11.5], "RPBE": [-0.75, 0.27, 10.6, 11.1, 11.5], "bonds_at_the_saddle": "C–H 1.64 Å", "log10_prefactor": 13.5}, {"step": "C2H2* → C2H2(g)", "times": "2", "rev-vdW-DF2": [2.3, 2.3, -6.9, -2.8, 0.1], "r²SCAN+rVV10": [2.41, 2.41, -8.1, -3.8, -0.7], "optB88-vdW": [2.2, 2.2, -5.9, -1.9, 0.9], "RPBE": [1.65, 1.65, 0.0, 3.0, 5.0], "log10_prefactor": 17.4}, {"step": "2 C* → C2*", "times": "1/2", "values": "as above"}, {"step": "2 H* → H2*", "times": "4", "values": "as above"}, {"step": "H2* → H2(g)", "times": "4", "values": "as above"}, {"step": "Mo* → Mo(s)", "reaction_energy_eV": {"rev-vdW-DF2": -1.19, "r²SCAN+rVV10": -1.27, "optB88-vdW": -1.19, "RPBE": -1.09}}, {"step": "1/2 Mo(s) + Si* → 1/2 MoSi2(s)", "times": "2", "reaction_energy_eV": {"rev-vdW-DF2": -0.33, "r²SCAN+rVV10": -0.4, "optB88-vdW": -0.3, "RPBE": -0.4}}]}, {"dose": "H2", "sum": "3 H2(g) + 3 C2* → 3 C2H2(g)", "steps": [{"step": "H2(g) → H2*", "times": "3", "rev-vdW-DF2": [-0.38, 0.0, 5.8, 5.7, 5.7], "r²SCAN+rVV10": [-0.45, 0.0, 5.8, 5.7, 5.7], "optB88-vdW": [-0.32, 0.0, 5.8, 5.7, 5.7], "RPBE": [-0.16, 0.0, 4.8, 4.7, 4.7]}, {"step": "H2* → 2 H*", "times": "3", "rev-vdW-DF2": [0.2, 0.24, 10.7, 11.1, 11.3], "r²SCAN+rVV10": [0.16, 0.26, 11.1, 11.4, 11.6], "optB88-vdW": [0.27, 0.27, 9.9, 10.4, 10.7], "RPBE": [0.3, 0.3, 9.7, 10.2, 10.6], "bonds_at_the_saddle": "H–H 1.39 Å", "log10_prefactor": 13.2}, {"step": "C2* + H* → CHC*", "times": "3", "rev-vdW-DF2": [-0.51, 0.44, 8.7, 9.5, 10.1], "r²SCAN+rVV10": [-0.48, 0.51, 7.9, 8.9, 9.5], "optB88-vdW": [-0.56, 0.42, 8.9, 9.6, 10.2], "RPBE": [-0.61, 0.41, 9.1, 9.8, 10.3], "bonds_at_the_saddle": "C–H 1.53 Å", "log10_prefactor": 13.4}, {"step": "CHC* + H* → C2H2*", "times": "3", "values": "as above"}, {"step": "C2H2* → C2H2(g)", "times": "3", "values": "as above"}]}]}, "competing_reactions": {"fastest_steps_of_each_reactant_and_ligand": {"MoH2Cp2*": [{"step": "MoH2Cp2* → MoH2(Cp)* + (Cp)*", "note": "Its top isn't a converged saddle, but is held where a learned potential's was.", "rev-vdW-DF2": [-1.2, 0.0, 13.0, 13.1, 13.1], "r²SCAN+rVV10": [-1.25, 0.0, 13.0, 13.1, 13.1], "optB88-vdW": [-1.15, 0.0, 13.0, 13.1, 13.1], "RPBE": [-1.25, 0.0, 13.0, 13.1, 13.1], "log10_prefactor": 13.1}, {"step": "MoH2Cp2* → MoH2(cyclo[CCHCHCHCH])(Cp)* + H*", "values": "as above"}, {"step": "MoH2Cp2* + H* → MoHCp2* + H2*", "rev-vdW-DF2": [-0.3, 0.24, 11.3, 11.7, 12.0], "r²SCAN+rVV10": [-0.38, 0.27, 11.0, 11.4, 11.8], "optB88-vdW": [-0.31, 0.22, 11.5, 11.9, 12.1], "RPBE": [-0.35, 0.2, 11.7, 12.0, 12.3], "bonds_at_the_saddle": "Mo–H 2.02 Å, H–H 1.26 Å", "log10_prefactor": 13.8}, {"step": "MoH2Cp2* → MoH2Cp2(g)", "rev-vdW-DF2": [1.43, 1.43, 2.5, 5.2, 7.0], "r²SCAN+rVV10": [1.45, 1.45, 2.3, 5.0, 6.8], "optB88-vdW": [1.45, 1.45, 2.3, 5.0, 6.9], "RPBE": [-0.24, 0.0, 13.0, 13.1, 13.1], "log10_prefactor": 17.8}], "SiH4*": [{"step": "SiH4* → SiH3* + H*", "values": "as above"}, {"step": "SiH4* → SiH4(g)", "rev-vdW-DF2": [1.39, 1.39, 2.0, 4.5, 6.2], "r²SCAN+rVV10": [1.52, 1.52, 0.7, 3.4, 5.3], "optB88-vdW": [1.25, 1.25, 3.5, 5.7, 7.3], "RPBE": [0.84, 0.84, 8.0, 9.4, 10.4], "log10_prefactor": 16.8}], "H2*": [{"step": "H2* → H2(g)", "values": "as above"}, {"step": "H2* → 2 H*", "values": "as above"}], "(Cp)*": [{"step": "(Cp)* → cyclo[CCHCHCHCH]* + H*", "rev-vdW-DF2": [0.0, 0.96, 4.1, 5.6, 6.7], "r²SCAN+rVV10": [0.02, 1.03, 3.4, 5.0, 6.2], "optB88-vdW": [0.1, 1.05, 3.2, 4.8, 6.0], "RPBE": [0.26, 1.08, 2.8, 4.6, 5.8], "bonds_at_the_saddle": "C–H 1.71 Å", "log10_prefactor": 14.1}]}, "the_precursor_alone": {"about": "One dose and purge of the precursor on the clean face at 400 °C, in rev-vdW-DF2's simulation.", "gases_given_off_less_taken_up_per_nm2": {"H2(g)": 6.4, "MoH2Cp2(g)": -1.6, "C2H2(g)": 0.082, "CpH(g)": 0.037}, "left_on_each_nm2": {"C2*": 3.9, "Mo(cyclo[CCHCHCHCH])*": 1.6}, "one_of_its_routes": "MoH2Cp2(g) → Mo(cyclo[CCHCHCHCH])* + 4 H2(g) + 5/2 C2*", "steps": [{"step": "MoH2Cp2(g) → MoH2Cp2*", "values": "as above"}, {"step": "MoH2Cp2* → MoH2(Cp)* + (Cp)*", "values": "as above"}, {"step": "MoH2(Cp)* → MoH(Cp)* + H*", "values": "as above"}, {"step": "MoH(Cp)* → Mo(Cp)* + H*", "values": "as above"}, {"step": "Mo(Cp)* → Mo(cyclo[CCHCHCHCH])* + H*", "values": "as above"}, {"step": "(Cp)* → cyclo[CCHCHCHCH]* + H*", "values": "as above"}, {"step": "cyclo[CCHCHCHCH]* → cyclo[CCCHCHCH]* + H*", "values": "as above"}, {"step": "cyclo[CCCHCHCH]* → CCHCHCHC*", "values": "as above"}, {"step": "CCHCHCHC* → CHCHC* + CHC*", "values": "as above"}, {"step": "CHCHC* → CHC* + CH*", "values": "as above"}, {"step": "CHC* → C2* + H*", "times": "2", "values": "as above"}, {"step": "CH* → C* + H*", "values": "as above"}, {"step": "2 C* → C2*", "times": "1/2", "values": "as above"}, {"step": "2 H* → H2*", "times": "4", "values": "as above"}, {"step": "H2* → H2(g)", "times": "4", "values": "as above"}]}, "by_thermodynamics": {"about": "Each reactant's most favourable overall reaction by itself or with the film, whatever its rate, among the calculated solids and this network's gases, by rev-vdW-DF2's free energy at 300 °C.", "MoH2Cp2": {"reaction": "57/4 Mo3Si(s) + MoH2Cp2(g) → 19/4 Mo5Si3(s) + 10 Mo2C(s) + 6 H2(g)", "electronic energy, and free energy at 200, 300 and 400 °C with each gas at 1 bar, in eV": {"rev-vdW-DF2": [-3.91, -8.16, -8.78, -9.41], "r²SCAN+rVV10": [-2.19, -6.44, -7.05, -7.68], "optB88-vdW": [-3.9, -8.15, -8.76, -9.39], "RPBE": [-1.16, -5.41, -6.03, -6.66]}, "agreement": "The functionals agree on the sign at 300 °C, where they differ by up to 2.75 eV, or 36% of its mean size."}, "SiH4": {"reaction": "5/4 Mo3Si(s) + SiH4(g) → 3/4 Mo5Si3(s) + 2 H2(g)", "electronic energy, and free energy at 200, 300 and 400 °C with each gas at 1 bar, in eV": {"rev-vdW-DF2": [-0.94, -1.47, -1.57, -1.67], "r²SCAN+rVV10": [-0.94, -1.47, -1.57, -1.67], "optB88-vdW": [-0.76, -1.29, -1.38, -1.49], "RPBE": [-0.76, -1.28, -1.38, -1.49]}, "agreement": "The functionals agree on the sign at 300 °C, where they differ by up to 0.19 eV, or 13% of its mean size."}, "H2": "none"}, "decomposition_in_the_gas": {"method": "Single points in Gaussian bases in our DFT code, on PBE0-D3(BJ) structures, for the single steps that a search with the learned potential OrbMol-v2 found likeliest. Saddles have transition-state theory's rates, and bonds that break without one a ceiling, from rejoining at every collision. The rates are for 10 Pa of the vapour in 100 Pa of N2, and are forward ones alone, so less is lost where the products rejoin. Surfaces, chains and routes of several steps aren't counted, and can be far faster. Against 5 measured rates of silanes' and aluminium alkyls' eliminations at high pressure, the rates were off by a mean factor of 18.1 in ωB97M-V, 19.8 in PBE0-D3(BJ) and 86.0 in r²SCAN-D4. As free-energy barriers, in ωB97M-V, 8 differences between them of over 0.2 eV (0.68 on average) were 29% off, and 100% had the right sign. So ωB97M-V missed our pass mark (tenfold, with differences under 50% off and 85% right in sign). No transition metal's rate was checked, nor the slowing at low pressure. These rates aren't in the simulation.", "MoH2Cp2": {"fastest_at_400_°C": "MoH2Cp2 → MoCp2 + H2", "doubts": ["Some of these results are doubtful; see the notes after them."], "log10 of a ceiling on the calculated channels' forward rate per second at 200, 300 and 400 °C": {"ωB97M-V": [-1.3, 1.6, 3.7], "PBE0-D3(BJ)": [-1.9, 1.2, 3.3], "r²SCAN-D4": [-2.4, 0.8, 3.0], "ωB97M(2)": [-4.0, -0.6, 1.8]}, "notes_on_the_results": {"doubts": ["The fastest channel, MoH2Cp2 → MoCp2 + H2, needs a change of spin, so its real rate may be lower by many powers of ten.", "CCSD(T)'s barrier of MoH2Cp2 → MoCp2 + H2 isn't given, as its restricted orbitals can't hold opposed spins."]}}, "SiH4": {"fastest_at_400_°C": "SiH4 → SiH2 + H2", "doubts": ["This molecule is one of the check's. At 837 °C and high pressure, ωB97M-V's rate for single molecules is 7.4 times too slow."], "log10 of the calculated channels' forward rate per second at 200, 300 and 400 °C": {"ωB97M-V": [-13.9, -9.4, -6.3], "PBE0-D3(BJ)": [-14.8, -10.2, -6.9], "r²SCAN-D4": [-15.2, -10.5, -7.2], "ωB97M(2)": [-14.9, -10.2, -7.0], "CCSD(T)": [-14.4, -9.8, -6.7]}}, "H2": {"fastest_at_400_°C": "H2 → 2 H", "log10 of a ceiling on the calculated channels' forward rate per second at 200, 300 and 400 °C": {"ωB97M-V": [-39.8, -31.6, -25.8], "PBE0-D3(BJ)": [-38.0, -30.1, -24.5], "r²SCAN-D4": [-39.4, -31.3, -25.6], "ωB97M(2)": [-39.8, -31.6, -25.8], "CCSD(T)": [-40.2, -31.9, -26.1]}}}}, "simulated_growth": {"about": "Simulated every 25 °C. Growth is the metal's atoms a nm² in the last cycle, and counts from 0.15. It's unlimited, as in chemical vapour deposition, if it's over 30 or if a dose of the precursor by itself still deposits over a quarter as much after 200 to 1,900 s of it, on the shared steps, which lack any traps or routes that this cycle's add. That deposit may then still be changing, by tenfold or more. What one reactant deposits otherwise is named at about that share, and etching is a net loss of the metal. Such rates assume an endless supply of gas. Self-limited growth needn't be saturated, since the cycle may clear the residues that stop a reactant by itself. A window is where growth is self-limited, the metal's share of the deposit is within 9 at.% of the film's, the precursor doesn't go on depositing with its residues, and no foreign solid is named. One is named only if it's favoured at the end of every dose (in unlimited growth, of the precursor's), among the elements and the incomplete set of compounds, nearly all binary, that were calculated. The face also has to hold over one atom a nm² of each of its foreign elements, even if only in whole ligands, so a solid may be favoured within a window too. Of several, the one that gains most for each of its atoms is named, though another may be more stable. All four functionals put every checked deposition from a halide, a carbonyl or RuO4 too far uphill, by about half of its enthalpy's mean size, so a lack of growth, or etching, may be false even where they agree.", "doubt": "Any metal from the precursor by itself grows at this compound face's rates, though it would soon cover the face, so such growth may be false. The precursor's carbon has no sink in the model's main runs, so any that stays shuts the face, and limits the growth by assumption. A lack of deposition by the precursor alone, or a window's upper end, is therefore no sign that it's stable. In the other limit, if its carbon can also become graphite with no barrier, which may be too easy, the precursor alone first goes on depositing at 500 °C in rev-vdW-DF2. Only bare C atoms and chains become graphite, so any other fragments can jam the face, and delay that by over 100 K.", "rev-vdW-DF2": {"outcomes": {"50 to 125 °C": "no growth of Mo3Si", "150 to 450 °C": "no growth of Mo3Si, with solid SiC favoured", "475 to 550 °C": "self-limited growth, off the film's composition, with solid SiC favoured", "575 to 650 °C": "self-limited growth, off the film's composition"}, "°C": [100, 150, 200, 250, 300, 350, 400], "Mo in a cycle": [0, 0, 0, 0, 0, 0, 0], "Si in a cycle": [0, 0, 0, 0, 0, 0, 0.0073], "Mo from the precursor alone, with no sink for its carbon": [0, 0, 0, 0, 0, 0, 0], "Mo from the precursor alone, if its residues can form solids, and its carbon graphite, with no barrier": [0, 0, 0, 0, 0, 0, 0], "C left in broken ligands by its first dose": [6.8, 6.7, 7.8, 9.1, 13, 17, 16], "at_400_°C_where_the_cycles_give_no_growth": {"left_on_each_nm2": {"Si*": 18, "Mo(cyclo[CCHCHCHCH])*": 3.6}, "most_limiting_step": "Mo(cyclo[CCHCHCHCH])* → Mo* + cyclo[CCHCHCHCH]*, in the dose and purge of SiH4. Its barrier on the bare face is 2.49 eV. Made ten times faster both ways, it raises the growth a few cycles later from 0.0036 to 0.034, the most of 20 tried that pile up no residue. Over the last 20 of 200 more cycles the mean growth is 0.034 with that haste, and 0.0036 without. It makes a bare adatom, which real growth may not need."}}, "r²SCAN+rVV10": {"outcomes": {"50 to 125 °C": "no growth of Mo3Si", "150 to 500 °C": "no growth of Mo3Si, with solid SiC favoured", "525 to 600 °C": "self-limited growth, off the film's composition, with solid SiC favoured", "625 to 650 °C": "self-limited growth, off the film's composition"}, "°C": [100, 150, 200, 250, 300, 350, 400], "Mo in a cycle": [0, 0, 0, 0, 0, 0, 0], "Si in a cycle": [0, 0, 0, 0, 0, 0, 0], "Mo from the precursor alone, with no sink for its carbon": [0, 0, 0, 0, 0, 0, 0], "Mo from the precursor alone, if its residues can form solids, and its carbon graphite, with no barrier": [0, 0, 0, 0, 0, 0, 0], "C left in broken ligands by its first dose": [8.8, 8.6, 8.8, 9.4, 11, 16, 17], "at_400_°C_where_the_cycles_give_no_growth": {"left_on_each_nm2": {"Si*": 18, "Mo(cyclo[CCHCHCHCH])*": 4.0}, "most_limiting_step": "Mo(cyclo[CCHCHCHCH])* → Mo* + cyclo[CCHCHCHCH]*, in the dose and purge of SiH4. Its barrier on the bare face is 2.69 eV. Made ten times faster both ways, it raises the growth a few cycles later from 0.00013 to 0.0013, the most of 23 tried that pile up no residue. Over the last 20 of 200 more cycles the mean growth is 0.0013 with that haste, and 0.00013 without. It makes a bare adatom, which real growth may not need."}}, "optB88-vdW": {"outcomes": {"50 to 100 °C": "no growth of Mo3Si", "125 to 425 °C": "no growth of Mo3Si, with solid SiC favoured", "450 to 500 °C": "self-limited growth, off the film's composition, with solid SiC favoured", "525 to 625 °C": "self-limited growth, off the film's composition", "650 °C": "self-limited growth, off the film's composition; the precursor by itself deposits more if its residues can form MoC"}, "°C": [100, 150, 200, 250, 300, 350, 400], "Mo in a cycle": [0, 0, 0, 0, 0, 0, 0.02], "Si in a cycle": [0, 0, 0, 0, 0, 0, 0.039], "Mo from the precursor alone, with no sink for its carbon": [0, 0, 0, 0, 0, 0, 0], "Mo from the precursor alone, if its residues can form solids, and its carbon graphite, with no barrier": [0, 0, 0, 0, 0, 0, 0], "C left in broken ligands by its first dose": [2.3, 2.7, 3.6, 5.6, 8.5, 15, 16], "at_400_°C_where_the_cycles_give_no_growth": {"left_on_each_nm2": {"Si*": 18, "Mo(cyclo[CCHCHCHCH])*": 3.4}, "most_limiting_step": "Mo(cyclo[CCHCHCHCH])* → Mo* + cyclo[CCHCHCHCH]*, in the dose and purge of SiH4. Its barrier on the bare face is 2.39 eV. Made ten times faster both ways, it raises the growth a few cycles later from 0.02 to 0.18, the most of 20 tried that pile up no residue. Over the last 20 of 200 more cycles the mean growth is 0.18 with that haste, and 0.02 without. It makes a bare adatom, which real growth may not need."}}, "RPBE": {"outcomes": {"50 to 100 °C": "no growth of Mo3Si", "125 to 450 °C": "no growth of Mo3Si, with solid SiC favoured", "475 to 650 °C": "no growth of Mo3Si"}, "°C": [100, 150, 200, 250, 300, 350, 400], "Mo in a cycle": [0, 0, 0, 0, 0, 0, 0], "Si in a cycle": [0, 0, 0, 0, 0, 0, 0.0079], "Mo from the precursor alone, with no sink for its carbon": [0, 0, 0, 0, 0, 0, 0], "Mo from the precursor alone, if its residues can form solids, and its carbon graphite, with no barrier": [0, 0, 0, 0, 0, 0, 0], "C left in broken ligands by its first dose": [0, 0.01, 0.021, 0.037, 0.063, 0.12, 0.27], "at_400_°C_where_the_cycles_give_no_growth": {"left_on_each_nm2": {"Si*": 15, "Mo(cyclo[CCHCHCHCH])*": 1.1, "Mo(Cp)*": 0.3}, "most_limiting_step": "Mo(cyclo[CCHCHCHCH])* → Mo* + cyclo[CCHCHCHCH]*, in the dose and purge of SiH4. Its barrier on the bare face is 2.42 eV. Made ten times faster both ways, it raises the growth a few cycles later from 0.0042 to 0.034, the most of 1 tried that pile up no residue. Over the last 20 of 200 more cycles the mean growth is 0.019 with that haste, and 0.0063 without. It makes a bare adatom, which real growth may not need."}}, "rev-vdW-DF2, if every adsorbate crowds every other": {"50 to 150 °C": "no growth of Mo3Si", "175 to 450 °C": "no growth of Mo3Si, with solid SiC favoured", "475 to 550 °C": "no growth of Mo3Si", "575 to 625 °C": "no growth of Mo3Si; the precursor by itself deposits more if its residues can form MoC", "650 °C": "no growth of Mo3Si"}}, "one_simulated_cycle": {"about": "Cycle 21 of rev-vdW-DF2's simulation at 475 °C, on each nm². Only the largest amounts are given.", "doses": [{"dose": "MoH2Cp2", "gases_given_off_less_taken_up": {"H2(g)": 1.0, "MoH2Cp2(g)": -0.23, "C2H2(g)": 0.0063}, "left_after_its_purge": {"Si*": 18, "Mo(cyclo[CCHCHCHCH])*": 3.1, "C2*": 0.79}, "change_in_solids": {"MoSi2(s)": 0.051}}, {"dose": "SiH4", "gases_given_off_less_taken_up": {"H2(g)": 1.1, "SiH4(g)": -0.47, "C2H2(g)": 0.042}, "left_after_its_purge": {"Si*": 18, "Mo(cyclo[CCHCHCHCH])*": 3.0, "C2*": 1.0}, "change_in_solids": {"MoSi2(s)": 0.11}}, {"dose": "H2", "gases_given_off_less_taken_up": {"C2H2(g)": 1.1, "H2(g)": -0.97}, "left_after_its_purge": {"Si*": 18, "Mo(cyclo[CCHCHCHCH])*": 2.9, "C2*": 0.082}, "change_in_solids": {"MoSi2(s)": 0.077}}]}, "simulated_window_up_to_400_°C": {"rev-vdW-DF2": "none", "r²SCAN+rVV10": "none", "optB88-vdW": "none", "RPBE": "none", "agreement": "No functional has one.", "rev-vdW-DF2, if every adsorbate crowds every other": "none"}}